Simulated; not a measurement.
{"formula": "YThPt6", "space_group": "P4/mmm", "property": "Bader charges", "method": {"name": "r²SCAN, with Bader's analysis of the density", "program": "our DFT code", "known_error": "In our tests on over 100 crystals, our DFT code's and VASP's mean charges of an element differed by 0.01 e in the median, and by about 0.3 e at most, in perchlorates, where our DFT code's match a calculation with all the electrons."}, "notes": ["A Bader charge is not an oxidation state: in a salt it's usually smaller, and in an alloy it also counts how the atoms share the space.", "Our own script averages the atoms' charges, and gives any maximum of the density on a bond between two like atoms of a non-metal or metalloid to those atoms.", "Electrons between the atoms, as in an electride, count as an atom's unless the density has a maximum there.", "The values leave out spin–orbit coupling."], "structure": {"cell": {"a": 4.164, "c": 8.276}, "sites": [["Y", "1a", 0, 0, 0], ["Th", "1b", 0, 0, 0.5], ["Pt", "1c", 0.5, 0.5, 0], ["Pt", "1d", 0.5, 0.5, 0.5], ["Pt", "4i", 0, 0.5, 0.2457]], "relaxed_in": "r²SCAN", "starting_structure": "a calculated one from the Alexandria database"}, "values": {"mean_charges_e": {"Y": 1.82, "Th": 1.97, "Pt": -0.63}, "mean_basin_volumes_Å3": {"Y": 12.4, "Th": 17.2, "Pt": 19.0}}, "ground_state": {"method": "r²SCAN", "program": "our DFT code", "energy_above_hull_meV_per_atom": 0, "magnetic_order": "none"}, "run_times": {"this_property": ["Our DFT code, r²SCAN single point with Bader charges (8 atoms, 576 k-points): 28 s on 4 vCPUs (Intel Xeon)."]}}